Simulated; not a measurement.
{"property": "energy of a planar fault", "host": "Cu3Au", "host_structure": "L1₂", "fault": "antiphase boundary on (0 0 1), with a shift of 1/2[1 1 0]", "series": ["The antiphase boundary on (0 0 1), with a shift of 1/2[1 1 0] in L1₂ crystals", "Planar faults in L1₂ Cu3Au"], "definition": "The energy is the excess over the perfect crystal, for each unit of the fault's area.", "method": "r²SCAN, with plane waves and PAW, in a periodic cell of 24 atoms with no vacuum, and one fault in its 22 Å. The learned potential PET-MAD relaxed 4 shaken starts, and 4 in cells doubled in the plane. r²SCAN relaxed the ideal structure, the potential's lowest and a shake of the best, with the atoms and the cell's third vector free. No atom was added or removed. The plane waves faded out smoothly about a cutoff of 450 eV, with Gaussian smearing of 0.2 eV, and energies are taken to zero width. It was relaxed on 11×11×2 (generalised) k-points, and its energy is on 22×22×4 (generalised). The DFT code's search for lower electronic states ran on each final structure, and included magnetic ones. PBEsol, RPBE and LDA repeated it as single points on r²SCAN's structures, at 360, 360 and 360 eV. The structures were scaled by 0.994 for PBEsol, 1.024 for RPBE and 0.983 for LDA, which brings the pure host to that functional's own volume. There is no spin–orbit coupling, and no vibration or temperature. Neighbours are listed out to 3.22 Å, or to 1.22 times the nearest one's distance if that is more.", "known_errors": "This method missed its check against measurements. On 15 faults in eight ordered metals the median error was 41% (57 mJ/m²), 13 were too high, seven of them twofold or more, and only 52 of 75 pairs were in the right order. Cells half as long again moved 14 faults' energies by 1.2 mJ/m² (0.5%) on average, and at most by 9 (2.5%). A search with about three times the starts changed none of 19 boundaries drawn at random. A metal's expansion is an estimate, corrected by the finer mesh's stress and a guessed stiffness, and can differ by 0.05 Å from its relaxed structure's.", "fault_energy_mJ_per_m2": {"r2SCAN": 26.7, "PBEsol": 36.9, "RPBE": 16.0, "LDA": 46.6}, "agreement": "The methods agree on the sign. They span 30.6, or 97% of their mean size.", "at_the_fault_r2SCAN": {"energy_for_each_cell_of_the_plane_meV": 23.2, "area_of_that_cell_ang2": 13.94, "on_the_coarser_mesh_mJ_per_m2": 35.6, "expansion_along_the_normal_ang": 0.02, "nearest_inequivalent_atoms": [{"element": "Au", "height_ang": -4.67, "neighbours_ang": "12 Cu at 2.641", "bader_charge_e": -0.57}, {"element": "Cu", "height_ang": -4.66, "neighbours_ang": "4 Cu at 2.635, 4 Au at 2.640, 4 Cu at 2.647", "bader_charge_e": 0.19}, {"element": "Au", "height_ang": -0.94, "neighbours_ang": "8 Cu at 2.639, 4 Cu at 2.648", "bader_charge_e": -0.58}, {"element": "Cu", "height_ang": -0.91, "neighbours_ang": "4 Cu at 2.631, 4 Au at 2.640, 4 Cu at 2.655", "bader_charge_e": 0.2}, {"element": "Cu", "height_ang": 0.94, "neighbours_ang": "4 Cu at 2.631, 4 Cu at 2.640, 4 Au at 2.648", "bader_charge_e": 0.19}, {"element": "Cu", "height_ang": 2.79, "neighbours_ang": "4 Cu at 2.631, 4 Au at 2.640, 4 Cu at 2.655", "bader_charge_e": 0.2}, {"element": "Au", "height_ang": 2.82, "neighbours_ang": "8 Cu at 2.639, 4 Cu at 2.648", "bader_charge_e": -0.58}, {"element": "Cu", "height_ang": 4.68, "neighbours_ang": "2 Cu at 2.635, 2 Au at 2.638, 4 Cu at 2.640, 2 Au at 2.643, 2 Cu at 2.655", "bader_charge_e": 0.19}]}, "starts_on_the_coarser_mesh_r2SCAN": [{"start": "the ideal structure", "atoms": 24, "energy_mJ_per_m2": 35.6, "sideways_move_from_the_ideal_ang": 0.0, "ended": "as the one given"}, {"start": "the potential's lowest", "atoms": 24, "energy_mJ_per_m2": 35.6, "sideways_move_from_the_ideal_ang": 0.0}, {"start": "a shake of the best", "atoms": 24, "energy_mJ_per_m2": 35.6, "sideways_move_from_the_ideal_ang": 0.0}], "perfect_crystal_r2SCAN": {"space_group": "Pm-3m (221)", "unstrained_cell_to_which_the_indices_refer": {"a_ang": 3.734, "b_ang": 3.734, "c_ang": 3.734, "alpha": 90.0, "beta": 90.0, "gamma": 90.0}, "bulk_modulus_at_fixed_shape_and_sites_GPa": 161, "atoms": [{"element": "Cu", "neighbours_ang": "4 Au at 2.640, 8 Cu at 2.640", "bader_charge_e": 0.19}, {"element": "Au", "neighbours_ang": "12 Cu at 2.640", "bader_charge_e": -0.57}]}, "structure_r2SCAN": {"space_group": "I4/mmm (139)", "cell_ang": [[3.734, 0.0, 0.0], [0.0, 3.734, 0.0], [-1.867, -1.867, 22.423]], "atoms_ang": ["Cu 0.000 1.867 0.924", "Cu 1.867 0.000 0.924", "Cu 1.867 1.867 2.793", "Au 0.000 0.000 2.790", "Cu 0.000 1.867 4.658", "Cu 1.867 0.000 4.658", "Cu 1.867 1.867 6.535", "Au 0.000 0.000 6.523", "Cu 0.000 1.867 8.394", "Cu 1.867 0.000 8.394", "Cu 1.867 1.867 10.283", "Au 0.000 0.000 10.258", "Cu 1.867 0.000 12.136", "Cu 0.000 1.867 12.136", "Cu 0.000 0.000 13.990", "Au 1.867 1.867 14.014", "Cu 1.867 0.000 15.878", "Cu 0.000 1.867 15.878", "Cu 0.000 0.000 17.738", "Au 1.867 1.867 17.749", "Cu 1.867 0.000 19.614", "Cu 0.000 1.867 19.614", "Cu 0.000 0.000 21.479", "Au 1.867 1.867 21.482"]}, "run_times": ["r²SCAN relaxation of the perfect crystal, in the DFT code (4 atoms): 24 s on 8 vCPUs (AMD EPYC).", "a search of a boundary's structures on the learned potential PET-MAD (24 atoms): 43 s on 16 vCPUs (AMD EPYC).", "r²SCAN relaxation of a fault, with single points of it and of the perfect crystal, in the DFT code, in which at least one calculation stopped for want of memory (24 atoms): 1,491 s on 16 vCPUs (Intel Xeon).", "PBEsol search for the perfect crystal's volume, in the DFT code (4 atoms): 5 s on 8 vCPUs (AMD EPYC).", "PBEsol single points on r²SCAN's structures, in the DFT code (24 atoms): 405 s on 16 vCPUs (AMD EPYC).", "RPBE search for the perfect crystal's volume, in the DFT code (4 atoms): 9 s on 8 vCPUs (AMD EPYC).", "RPBE single points on r²SCAN's structures, in the DFT code (24 atoms): 24 s on one H100.", "LDA search for the perfect crystal's volume, in the DFT code (4 atoms): 6 s on 8 vCPUs (AMD EPYC).", "LDA single points on r²SCAN's structures, in the DFT code (24 atoms): 1,537 s on 16 vCPUs (Intel Xeon)."]}